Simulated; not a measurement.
{"formula": "LiUAsN", "space_group": "P4/nmm", "property": "relaxed structure and formation energy", "method": {"name": "r²SCAN", "program": "dft", "known_error": "On compounds of Pa to Cm in our tests, with or without rVV10, it missed over 50 measured formation enthalpies by 0.07 to 0.08 eV per atom and 147 volumes by 2.2% on average. Its competing phases and elements may have used any of our builds. Put on one zero, their energies agreed within 0.13 meV per atom in nine of ten, but about one magnetic run in fifty ended in another state."}, "notes": ["A learned potential took the relaxation's first steps, and DFT finished it. No distortion of lower symmetry was looked for, except any that an order of spins or orbitals brings, so the crystal may be unstable against one.", "The values with spin–orbit coupling rest on a further run, with no atom moved and the spins started along c. All the others leave it out. With Pa to Cm we haven't tested the coupling's effect on the formation energy against measurement, and it can differ much between functionals and between programs.", "The hull is built from a list of measured and predicted phases of these elements, in the same method. Most of those were relaxed by a learned potential and then loosely by DFT, which in a few left the potential's cell as it was.", "In our tests the cohesive energies of Th to Cm missed by up to 1 eV per atom.", "The states at the Fermi level are averaged over about 0.1 eV.", "The formation energy is relative to bcc Li, α-U, black As (not its usual form) and N₂ molecules.", "Our list of phases has no other structure of this formula, so none was compared.", "A partly filled 5f shell has several states in r²SCAN, and a calculation can end in one that is up to 0.1 eV per atom above the lowest, with another gap and another ranking of the magnetic orders. In our tests, r²SCAN's volumes for metals with moments on uranium ran from 4% too small to 7% too large. In our tests against measurement, r²SCAN bound U₂N₃ too strongly, by 0.12 to 0.15 eV per atom, though it had UN's formation energy right.", "The moments on uranium are the spins alone, without the orbital moment, which opposes the spin and is usually as large or larger. The real moments on uranium, and their order, may be quite different, and in many such metals they vanish.", "Uranium has no stable isotope, so this crystal is radioactive.", "DFT can miss strong correlation in the 5f bands of uranium, so the real states at the Fermi level may be quite different.", "r²SCAN can give a metal moments that are too large, or that the real one lacks, and can choose the wrong order."], "structure": {"origin_choice": 2, "cell": {"a": 3.826, "c": 8.821}, "sites": [["Li", "2a", 0.75, 0.25, 0], ["U", "2c", 0.25, 0.25, 0.3647], ["As", "2c", 0.25, 0.25, 0.8071], ["N", "2b", 0.75, 0.25, 0.5]], "relaxed_in": "r²SCAN", "before_relaxation": {"source": "a calculated one from the Alexandria database", "space_group": "P4/nmm", "origin_choice": 2, "cell": {"a": 3.823, "c": 8.812}, "sites": [["Li", "2a", 0.75, 0.25, 0], ["U", "2c", 0.25, 0.25, 0.3652], ["As", "2c", 0.25, 0.25, 0.804], ["N", "2b", 0.75, 0.25, 0.5]]}}, "values": {"formation_energy_eV_per_atom": -1.267, "energy_above_hull_meV_per_atom": 1, "cohesive_energy_eV_per_atom": 4.94, "band_gap_eV": 0.0, "states_at_fermi_level_per_eV_per_atom": 0.44, "unenhanced_sommerfeld_coefficient_mJ_per_K2_per_mol_of_atoms": 1.04, "density_g_per_cm3": 8.59, "volume_Å3_per_atom": 16.14, "magnetic_order": "ferromagnetic", "kind_of_order_is_decided_in_this_method": true, "net_moment_μB_per_formula_unit": 1.0, "formation_energy_with_spin_orbit_eV_per_atom": -1.31, "band_gap_with_spin_orbit_eV": 0.0, "states_at_fermi_level_with_spin_orbit_per_eV_per_atom": 0.53, "dimensions_of_bonding": 3, "is_polar": false, "nearest_neighbours_Å": {"U–N": 2.25, "Li–As": 2.56}, "neighbours": {"Li": "4 As at 2.56 Å [LiAs₄ tetrahedron, angles 97 to 116°]", "U": "4 N at 2.25 Å and 4 As at 3.10 Å [1 more As at 3.90 Å]", "As": "4 Li at 2.56 Å and 4 U at 3.10 Å", "N": "4 U at 2.25 Å"}, "shortest_distances_of_other_pairs_Å": {"Li–Li": 2.71, "U–U": 3.61, "Li–U": 3.74}, "lowest_mixture_of_other_formulas": [{"formula": "U4As3N4", "space_group": "C2/m", "share_of_atoms": 0.458, "formation_energy_eV_per_atom": -1.454, "structure_is_from": "our own calculations"}, {"formula": "Li3As", "space_group": "P6_3/mmc", "share_of_atoms": 0.333, "formation_energy_eV_per_atom": -0.823, "structure_is_from": "the Materials Project"}, {"formula": "U2AsN2", "space_group": "P-3m1", "share_of_atoms": 0.208, "formation_energy_eV_per_atom": -1.57, "structure_is_from": "the Materials Project"}], "energy_above_that_mixture_meV_per_atom": 1}, "notes_on_the_results": {"notes": ["Through its 4 As, Li shares edges with 4 Li and 4 U, and corners with 4 Li (Li–As–Li 97°) and 8 U. Through its 4 As and 4 N, U shares faces with 4 U, edges with 4 Li and 4 U, and corners with 8 Li and 4 U.", "The relaxed crystal is itself among the listed phases, one from Alexandria."]}, "run_times": {"relaxation_and_ground_state": ["The learned potential PET-OMat, first guess at the structure, which DFT may not use (8 atoms): 10 s on 4 vCPUs (AMD EPYC).", "r²SCAN single point, 7 runs (8 atoms): from 6 s (384 k-points, light settings) to 25 s (384 k-points, spin-polarised, light settings) on 4 vCPUs (Intel Xeon), summing to 1.7 min.", "r²SCAN single point, 5 runs (spin-polarised, light settings): from 13 s (16 atoms, 200 k-points) to 37 s (32 atoms, 96 k-points) on 16 vCPUs (Intel Xeon), summing to 2.0 min.", "r²SCAN relaxation (8 atoms, 294 k-points, spin-polarised, 7 steps): 43 s on 16 vCPUs (Intel Xeon).", "r²SCAN single point, 2 runs (16 atoms, spin-polarised): 14 s (200 k-points, light settings) and 39 s (324 k-points) on 16 vCPUs (Intel Xeon).", "r²SCAN single point with band energies (8 atoms, 648 k-points, bands at 164 k-points, spin-polarised): 14 s on 16 vCPUs (Intel Xeon).", "r²SCAN single point with band energies (8 atoms, 648 k-points, bands at 11 k-points, spin-polarised): 22 s on 4 vCPUs (Intel Xeon).", "r²SCAN single point with density of states (8 atoms, 144 k-points, 1,152-point k-mesh for the density of states, spin-polarised): 12 s on 16 vCPUs (Intel Xeon).", "r²SCAN+SOC single point with density of states (8 atoms, 144 k-points, 1,152-point k-mesh for the density of states): 14 s on 16 vCPUs (Intel Xeon).", "Together these used 77 vCPU-minutes."]}}